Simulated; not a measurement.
{"material": "amorphous Co₆₈Fe₁₈B₉Sc₅", "nominal_atomic_percent": {"B": 9.0, "Co": 68.0, "Fe": 18.0, "Sc": 5.0}, "how_its_cells_were_made": "The learned potential PET-OMat-S 1.0 cooled 4 melts of about 100 atoms (starting temperature 2600 to 3000 K) at 72 to 83 K/ps, with its pressure corrected to DFT's, to 45% of their starting temperature, and then to 300 K in a few ps. VASP, in r²SCAN at one k-point, with collinear spin from a ferromagnetic start, then relaxed each glass's atoms and volume at 0 K. So fast a quench leaves more disorder than a real glass has, and the composition may really crystallise or unmix.", "cell": "Number 4 of 4. One cell's values scatter about the glass's.", "atoms_in_the_cell": {"B": 9, "Co": 68, "Fe": 18, "Sc": 5}, "structure": {"method": "A learned potential's quench, relaxed in r²SCAN by VASP.", "cubic_cell_side_angstrom": 10.355, "positions_angstrom": {"B": [[1.33, 5.99, 9.21], [7.32, 5.29, 7.26], [8.68, 8.86, 6.33], [8.79, 8.94, 8.17], [7.84, 1.71, 4.3], [6.88, 0.36, 8.99], [6.16, 7.83, 10.28], [1.16, 6.31, 2.71], [9.04, 1.24, 0.94]], "Co": [[8.46, 7.82, 9.88], [3.94, 7.9, 5.03], [9.24, 3.34, 4.02], [2.65, 2.03, 2.1], [4.52, 0.23, 1.62], [6.73, 0.74, 2.67], [5.65, 5.07, 2.74], [9.1, 0.9, 2.96], [2.13, 5.87, 0.97], [6.28, 8.91, 6.04], [7.82, 0.21, 7.17], [4.49, 5.38, 5.21], [0.43, 9.3, 9.89], [5.83, 6.76, 6.68], [4.03, 2.33, 7.87], [3.02, 4.03, 6.63], [1.72, 4.04, 2.96], [7.01, 6.81, 1.46], [9.48, 1.18, 5.51], [0.78, 1.76, 3.89], [1.81, 7.51, 4.23], [7.65, 8.63, 2.92], [5.32, 2.51, 1.61], [6.9, 9.77, 0.43], [9.42, 5.52, 8.69], [8.27, 7.13, 7.37], [3.15, 4.87, 9.18], [4.99, 1.08, 9.82], [2.56, 10.05, 0.67], [5.32, 0.19, 7.66], [6.6, 4.4, 0.78], [4.68, 6.35, 0.8], [8.89, 0.27, 9.5], [0.32, 7.61, 8.32], [0.18, 2.55, 1.81], [1.4, 0.95, 6.14], [3.05, 2.31, 10.16], [4.57, 9.05, 9.88], [1.95, 8.94, 6.15], [0.65, 3.41, 5.68], [5.57, 8.57, 1.86], [9.32, 7.08, 2.36], [10.18, 5.65, 4.19], [10.31, 9.86, 7.23], [1.08, 8.27, 1.82], [5.3, 4.64, 7.55], [3.69, 4.17, 1.23], [4.67, 6.82, 8.91], [6.22, 1.04, 5.48], [7.54, 3.97, 8.77], [4.0, 3.71, 3.57], [0.71, 0.28, 1.81], [0.9, 4.83, 7.53], [3.43, 5.98, 3.08], [7.72, 2.94, 6.03], [0.1, 6.81, 0.27], [7.15, 1.91, 10.35], [6.63, 8.66, 8.48], [7.88, 9.97, 4.73], [2.77, 2.35, 4.96], [3.9, 0.19, 5.85], [6.83, 5.04, 5.23], [6.47, 3.12, 3.83], [8.58, 5.42, 0.47], [1.74, 2.59, 8.05], [5.15, 3.53, 9.63], [10.21, 4.82, 1.87], [9.14, 3.18, 10.34]], "Fe": [[4.63, 1.5, 3.7], [0.1, 7.14, 6.05], [2.0, 5.25, 4.92], [9.12, 4.95, 6.2], [5.06, 2.99, 5.79], [0.75, 1.39, 10.05], [5.87, 7.06, 3.93], [7.99, 2.9, 2.05], [9.17, 9.34, 1.29], [3.36, 8.03, 2.02], [8.16, 7.27, 4.92], [1.01, 3.99, 10.07], [4.29, 8.56, 7.35], [2.51, 7.7, 9.88], [7.97, 5.29, 3.15], [5.31, 9.54, 3.95], [6.45, 2.19, 7.89], [6.83, 6.13, 9.19]], "Sc": [[2.58, 10.1, 3.6], [2.53, 10.31, 8.44], [9.53, 2.4, 7.89], [2.71, 6.6, 7.15], [10.18, 9.17, 4.18]]}}, "density": {"method": "The volume that VASP's r²SCAN gave after the learned potential's quench.", "known_error": "Against 31 measured amorphous metals it was 3% high on average, and its root-mean-square error in a change was 9%.", "g_per_cm3": 7.98}}